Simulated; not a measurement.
{"formula": "LiMgInCl6", "space_group": "P-31c", "property": "effective masses", "method": {"name": "r²SCAN without spin–orbit coupling or phonons, as the bare bands' conductivity masses, averaged over each edge's carriers at 300 K", "program": "The DFT code and BoltzTraP2 26.3.1", "known_error": "We have no test on bands as narrow as its holes', whose masses depend strongly on the functional, and whose real carriers often hop as small polarons, while in our tests the electrons' masses of 12 semiconductors were 8% off HSE06's."}, "notes": ["A carrier's mass is the harmonic mean over directions.", "The distance to the next band is the least at one k-point, among the states within 0.1 eV of the edge.", "The remaining notes are on the crystal's structure and ground state.", "The gap of a halide in r²SCAN is typically 25 to 35% too narrow, by our tests."], "values": {"electron_mass_mₑ": 0.98, "electron_masses_by_direction_mₑ": {"in the ab plane": 0.92, "along c": 1.1}, "electron_density_of_states_mass_mₑ": 0.88, "effective_density_of_conduction_states_at_300_K_per_cm3": 2.1e+19, "conduction_bottom_at": "Γ", "distance_to_the_next_conduction_band_eV": 0.15, "hole_mass_mₑ": 4.0, "hole_masses_by_direction_mₑ": {"in the ab plane": 22, "along c": 1.5}, "hole_density_of_states_mass_mₑ": 8.2, "effective_density_of_valence_states_at_300_K_per_cm3": 5.9e+20, "valence_top_at": "Γ", "distance_to_the_next_valence_band_eV": 0.0}, "structure": {"cell": {"a": 6.357, "c": 11.705}, "sites": [["Li", "2b", 0, 0, 0], ["Mg", "2c", "1/3", "2/3", 0.25], ["In", "2d", "2/3", "1/3", 0.25], ["Cl", "12i", 0.0032, 0.3477, 0.1289]], "relaxed_in": "r²SCAN", "starting_structure": "a calculated one from the Alexandria database"}, "ground_state": {"method": "r²SCAN", "program": "dft", "energy_above_hull_meV_per_atom": 16, "magnetic_order": "none"}, "run_times": {"this_property": ["r²SCAN single point with band energies, 5 runs (18 atoms, 32 k-points): from 7 s (bands at 28 k-points) to 21 s (bands at 258 k-points) on 16 vCPUs, summing to 77 s.", "BoltzTraP2, band interpolation and Boltzmann transport (18 atoms, 12 bands, 426 irreducible k-points): 7 s on 4 vCPUs (Intel Xeon).", "Together these used 21 vCPU-minutes."]}}